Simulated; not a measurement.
{"formula": "SrCrAsO6", "space_group": "P312", "property": "band gap", "method": {"name": "HSE06, without phonons or spin–orbit coupling", "program": "dft", "known_error": "In our tests on 44 magnetic insulators of 3d metals, HSE06 missed the measured gap, mostly an edge of absorption, by 0.7 eV on average, and was usually too wide."}, "notes": ["HSE06's band edges were sought on its k-mesh, at points where the ground state's bands lie at or near their edges, and where its own levels pointed to a narrower gap. So a place that symmetry doesn't fix is usually taken from those bands, and is only rough.", "Coordinates of k are in the reciprocal axes of the conventional cell.", "The remaining notes are on the crystal's structure and ground state.", "r²SCAN+U can choose the wrong magnetic order, or give one to a crystal that really has none."], "caution": "The crystal's structure or ground state is in some doubt; see the notes after the results.", "structure": {"cell": {"a": 4.93, "c": 5.366}, "sites": [["Sr", "1a", 0, 0, 0], ["Cr", "1d", "1/3", "2/3", 0.5], ["As", "1f", "2/3", "1/3", 0.5], ["O", "6l", 0.3971, 0.0044, 0.6956]], "relaxed_in": "r²SCAN+U (U = 1 eV on Cr)", "starting_structure": "a calculated one from the Alexandria database"}, "values": {"band_gap_eV": 2.18, "gap_type": "direct", "valence_top_at": "near k = (0.33, 0.33, 0.31)", "conduction_bottom_at": "near k = (0.33, 0.33, 0.31)", "least_direct_gap_eV": 2.18, "sizes_of_the_largest_moments_within_atomic_spheres_μB": {"Cr": 0.99}}, "ground_state": {"method": "r²SCAN+U", "program": "dft", "energy_above_hull_meV_per_atom": 113, "band_gap_eV": 0.74, "magnetic_order": "ferromagnetic", "kind_of_order_is_decided_in_this_method": false}, "notes_on_the_results": {"notes": ["Both edges belong to the majority spin.", "The remaining notes are on the crystal's structure and ground state.", "The magnetic order is undecided, since the lowest states are too close to rank with confidence.", "The gap depends on the order: in r²SCAN+U and on the same k-points, another state, with opposed spins and no net moment, has a gap that is 0.22 eV wider."]}, "run_times": {"this_property": ["HSE06 single point with band energies (9 atoms, 81 k-points, bands at 6 k-points, spin-polarised): 39 s on 16 vCPUs (AMD EPYC)."]}}